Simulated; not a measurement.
{"formula": "Cs3Ho2Br9", "space_group": "R-3c", "property": "electronic permittivity and Born charges", "method": {"name": "HSE06 perturbation theory, with the ions held, on the structure from r²SCAN+rVV10", "program": "our DFT code", "known_error": "In our tests of HSE06 on 19 crystals without moments, the electronic permittivity was typically 2% from the measured one, and at worst 35% too low, but no tested crystal had 4f in the core."}, "notes": ["The indices and the reflectance, at normal incidence, hold well below the gap and above the vibrations, and the polarisability is by Clausius and Mossotti's relation. A single permittivity is a mean over directions, and the single index and the reflectance follow from the mean electronic permittivity. The principal indices are listed lowest first, and the birefringence is their spread.", "Tensors have x along a and y in the plane of a and b, and a Born tensor is that of the atom at its site's listed position, with a row for each direction of the field. An element's sites are numbered in the structure's order.", "The structure's stability wasn't tested in HSE06.", "The remaining notes are on the crystal's structure and ground state.", "Ho is calculated as trivalent, with its 4f electrons held in the core, so their moment and levels are left out. Its PAW file is pslibrary's, regenerated with an added f projector that was set by agreement with VASP.", "The gap in r²SCAN+rVV10 is usually too narrow, but the 4f levels that are left out, above all Pr's and Tb's, can really lie inside a wide gap, and make the real one narrower still."], "caution": "Some of these results are doubtful; see the notes after them.", "structure": {"cell": {"a": 13.473, "c": 19.093}, "sites": [["Cs", "18e", 0.3381, 0, 0.25], ["Ho", "12c", 0, 0, 0.1496], ["Br", "18e", 0.8411, 0, 0.25], ["Br", "36f", 0.0061, 0.1794, 0.4154]], "relaxed_in": "r²SCAN+rVV10", "starting_structure": "a measured one from the Crystallography Open Database"}, "values": {"electronic_permittivity": 3.08, "refractive_index": 1.75, "principal_refractive_indices": [1.753, 1.756, 1.756], "birefringence": 0.003, "reflectance_below_the_gap": 0.075, "electronic_polarisability_Å3_per_formula_unit": 48.9, "electronic_permittivity_tensor": [[3.08, 0, 0], [0, 3.08, 0], [0, 0, 3.07]], "born_charges_e": [{"site": "Cs", "mean": 1.39, "tensor": [[1.41, 0, 0], [0, 1.42, 0.02], [0, -0.03, 1.35]]}, {"site": "Ho", "mean": 3.22, "tensor": [[3.13, -0.01, 0], [0.01, 3.13, 0], [0, 0, 3.39]]}, {"site": "Br1", "mean": -1.19, "tensor": [[-1.41, 0, 0], [0, -0.7, 0], [0, 0, -1.44]]}, {"site": "Br2", "mean": -1.18, "tensor": [[-1.0, 0.32, 0.22], [0.32, -1.45, -0.41], [0.28, -0.51, -1.09]]}]}, "ground_state": {"method": "r²SCAN+rVV10", "program": "our DFT code", "energy_above_hull_meV_per_atom": 0, "magnetic_order_without_4f_moments": "none"}, "notes_on_the_results": {"notes": ["The field's k-mesh was a little too coarse. So HSE06's response is corrected by two thirds of the change that r²SCAN shows from that mesh to a converged one, since HSE06's electronic permittivity changed by about that share in our tests. Uncorrected, the mean electronic permittivity is 3.06."]}, "run_times": {"this_property": ["Our DFT code, HSE06 single point (28 atoms, 4 k-points): 2.5 min on 16 vCPUs (AMD EPYC).", "Our DFT code, HSE06 DFPT permittivity and Born charges with their ground state (28 atoms, 4 k-points): 9.6 min on 32 vCPUs (AMD EPYC).", "Our DFT code, r²SCAN DFPT permittivity and Born charges with their ground state, 2 runs (28 atoms): 85 s (4 k-points) and 4.1 min (3×3×3 k-mesh) on 16 vCPUs (AMD EPYC).", "Together these used 7.3 vCPU-hours."]}}